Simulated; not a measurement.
{"formula": "Y(OH)2F", "space_group": "P2_1/m", "property": "electric field gradients and quadrupole couplings", "method": {"name": "r²SCAN", "program": "dft", "known_error": "In our tests on 74 crystals, 83 quadrupole couplings of various elements lay typically 10% from the measured ones, and within 25% four times in five, though small ones can be far off."}, "notes": ["The gradients are for atoms at rest. Vzz is the tensor's principal value of largest size. A coupling is the size of eQVzz/h, for the isotope's tabulated quadrupole moment Q (Stone, IAEA, INDC(NDS)-0833, 2021). A site's number counts its element's sites in the structure's order.", "Our tests had no ²H. Where water or a CH₃, NH₃ or NH₄ group turns, a measured coupling is an average, and can be far smaller.", "The remaining notes are on the crystal's structure and ground state.", "The gap in r²SCAN is typically 20 to 30% too narrow, by our tests."], "structure": {"cell": {"a": 6.06, "b": 3.553, "c": 6.083, "beta": 118.7}, "sites": [["Y", "2e", 0.1734, 0.25, 0.3321], ["O", "2e", 0.1064, 0.25, 0.9115], ["O", "2e", 0.5798, 0.25, 0.6887], ["H", "2e", 0.2445, 0.25, 0.8757], ["H", "2e", 0.6082, 0.25, 0.8582], ["F", "2e", 0.8215, 0.25, 0.4024]], "relaxed_in": "r²SCAN", "starting_structure": "a calculated one, made by putting other elements into a structure from the Materials Project or the Crystallography Open Database and relaxing it with the learned potential PET-OMat"}, "values": {"sites": {"Y": {"Vzz_1e21_V_per_m2": 3.23, "asymmetry": 0.7}, "O1": {"Vzz_1e21_V_per_m2": 13.2, "asymmetry": 0.03, "Vzz_axis": "towards a neighbouring H", "isotope": "17O", "quadrupole_coupling_size_MHz": 8.17, "highest_NQR_line_MHz": 2.45}, "O2": {"Vzz_1e21_V_per_m2": 13.0, "asymmetry": 0.09, "Vzz_axis": "towards a neighbouring H", "isotope": "17O", "quadrupole_coupling_size_MHz": 8.07, "highest_NQR_line_MHz": 2.42}, "H1": {"Vzz_1e21_V_per_m2": 4.58, "asymmetry": 0.02, "isotope": "2H", "quadrupole_coupling_size_MHz": 0.317, "highest_NQR_line_MHz": 0.239}, "H2": {"Vzz_1e21_V_per_m2": 4.6, "asymmetry": 0.01, "isotope": "2H", "quadrupole_coupling_size_MHz": 0.318, "highest_NQR_line_MHz": 0.24}, "F": {"Vzz_1e21_V_per_m2": -2.93, "asymmetry": 0.47}}}, "ground_state": {"method": "r²SCAN", "program": "dft", "energy_above_hull_meV_per_atom": 0, "magnetic_order": "none"}, "notes_on_the_results": {"notes": ["By Löwdin's projections, O1's p orbital along the axis of Vzz holds 1.47 electrons, and the two across it 1.80 each on average; O2's p orbital along the axis of Vzz holds 1.47 electrons, and the two across it 1.79 each on average. These counts move charge from anions to cations, so they compare only between sites with like neighbours, and to about 0.03 electron. In our tests such counts followed large changes of a gradient, but not always those of about 10%."]}, "run_times": {"this_property": ["r²SCAN single point with electric field gradients (12 atoms, 324 k-points): 22 s on 4 vCPUs (Intel Xeon).", "r²SCAN single point (12 atoms, 324 k-points): 21 s on 4 vCPUs (Intel Xeon).", "Together these used 2.9 vCPU-minutes."]}}